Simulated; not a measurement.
{"formula": "FeVO4", "space_group": "I-4", "property": "magnetic ordering temperature, exchange couplings and magnons", "method": {"name": "r²SCAN+U (U = 2.5 eV on Fe and 1 eV on V) fit to collinear orders' energies, with a classical Monte Carlo", "program": "The DFT code and UppASD 6.0.2", "known_error": "On oxides and fluorides with a U it was mostly too low, and came within a quarter of the measured ordering temperature for 7 of 9 in our first test but only 1 of 11 in a second, where it gave 0.1 to 2 times the measured one, and it was far too high for a ferromagnetic iodide."}, "notes": ["The couplings are from the energies of collinear orders, with the relaxed crystal held. 14 runs were made, in cells of up to 24 atoms. The k-meshes have 16 to 36 points.", "The magnons are from linear spin-wave theory without anisotropy.", "The Curie–Weiss temperature is much rougher than an ordering temperature, and can have the wrong sign where couplings compete.", "A coupling's neighbours are the number of such pairs that an atom of its first site has, on average.", "With the same couplings, quantum spins S would have mean-field and Curie–Weiss temperatures (S + 1)/S times as large as these classical ones.", "With a U the couplings and magnons may still be too strong. Classical spins order too low, which can hide that in the temperature.", "The remaining notes are on the crystal's structure and ground state.", "In our tests on oxides, the gap in r²SCAN with a U missed measured ones by 0.5 eV on average, and was about as often too wide as too narrow.", "r²SCAN+U can choose the wrong magnetic order, or give one to a crystal that really has none."], "caution": "Some of these results are doubtful; see the notes after them.", "structure": {"cell": {"a": 5.646, "c": 8.186}, "sites": [["Fe", "2a", 0, 0, 0], ["V", "2c", 0, 0.5, 0.25], ["O", "8g", 0.0645, 0.2615, 0.1302]], "relaxed_in": "r²SCAN+U (U = 2.5 eV on Fe and 1 eV on V)", "starting_structure": "a calculated one from the Alexandria database"}, "values": {"neel_temperature_K": 18, "mean_field_temperature_K": 40, "curie_weiss_temperature_K": -111, "model_keeps_the_order": true, "magnon_bandwidth_meV": 7.8, "fastest_magnon_speed_km_per_s": 4.8, "slowest_magnon_speed_km_per_s": 0.84, "mean_spins_with_what_they_induce_μB": {"Fe": 5.0}, "chief_couplings": [{"pair": "Fe–Fe", "distance_Å": 5.65, "neighbours": 4, "spins": "parallel", "J_meV": -2.28}, {"pair": "Fe–Fe", "distance_Å": 5.72, "neighbours": 8, "spins": "opposed", "J_meV": -2.44}]}, "measured": ["Measured on FeVO4 (P-1): Néel temperature 22 K (Mössbauer).", "Measured on FeVO4 (P-1): Néel temperature 22 K (for Fe, of the Fe moments, by heat capacity and magnetic susceptibility, on a polycrystal)."], "ground_state": {"method": "r²SCAN+U", "program": "dft", "energy_above_hull_meV_per_atom": 60, "magnetic_order": "antiferromagnetic"}, "notes_on_the_results": {"notes": ["They are fitted to E = −Σ J e·e over pairs of unit vectors, so a positive J favours parallel spins. There are 4 couplings, out to 8.2 Å, which take in those of longer bonds. Of the couplings, 2 are too small to tell from none, and taken as none. The fit misses the energies by 0.05 meV per spin, where those energies span 19 meV per spin.", "All of one atom's couplings add up to: Fe +10.4 meV. In such a sum each counts as positive where it favours this order. In the model, parallel spins lie 19 meV per spin above this order, with the structure held.", "In the model this order is stable against every small turn, so no spiral, canting or other order lies lower.", "Couplings that oppose this order cancel 47% of those that favour it. The Monte Carlo's figure is sensitive to errors in that share.", "The remaining notes are on the crystal's structure and ground state.", "Another structure of this formula, a measured one (COD 1525160) in space group P-1, lies 60 meV per atom below the crystal."]}, "run_times": {"this_property": ["r²SCAN+U single point, 14 runs (spin-polarised): from 15 s (12 atoms, 36 k-points) to 44 s (24 atoms, 16 k-points) on 4 vCPUs (Intel Xeon), summing to 5.8 min.", "UppASD, classical Heisenberg Monte Carlo temperature scan with the model's ground state and spin waves (2 spins and 12 couplings per cell, supercells of some thousands of spins): 23 s on 16 vCPUs (AMD EPYC).", "Together these used 29 vCPU-minutes."]}}